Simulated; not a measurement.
{"formula": "Mn2(SO4)3", "space_group": "C2/c", "property": "band gap", "method": {"name": "HSE06, without phonons or spin–orbit coupling", "program": "dft", "known_error": "In our tests on 44 magnetic insulators of 3d metals, HSE06 missed the measured gap, mostly an edge of absorption, by 0.7 eV on average, and was usually too wide."}, "notes": ["Excitations within a partly filled d shell can absorb light far below this gap.", "Coordinates of k are in the reciprocal axes of the conventional cell.", "The remaining notes are on the crystal's structure and ground state.", "r²SCAN+U can choose the wrong magnetic order, or give one to a crystal that really has none."], "caution": "The crystal's structure or ground state is in some doubt; see the notes after the results.", "structure": {"cell": {"a": 13.095, "b": 8.308, "c": 9.038, "beta": 120.29}, "sites": [["Mn", "8f", 0.1183, 0.2501, 0.0386], ["S", "4e", 0, 0.0288, 0.25], ["S", "8f", 0.1455, 0.3933, 0.6616], ["O", "8f", 0.02, 0.367, 0.6191], ["O", "8f", 0.0573, 0.1248, 0.1782], ["O", "8f", 0.0936, 0.0747, 0.8853], ["O", "8f", 0.1712, 0.3277, 0.5393], ["O", "8f", 0.1689, 0.4292, 0.1915], ["O", "8f", 0.2175, 0.3244, 0.8399]], "relaxed_in": "r²SCAN+U (U = 1.7 eV on Mn)", "starting_structure": "a calculated one from the Alexandria database"}, "values": {"band_gap_eV": 2.84, "gap_type": "direct", "valence_top_at": "zone-boundary point k = (1, 0, 0)", "conduction_bottom_at": "zone-boundary point k = (1, 0, 0)", "least_direct_gap_eV": 2.84, "sizes_of_the_largest_moments_within_atomic_spheres_μB": {"Mn": 3.36}}, "ground_state": {"method": "r²SCAN+U", "program": "dft", "energy_above_hull_meV_per_atom": 42, "band_gap_eV": 1.4, "magnetic_order": "ferromagnetic"}, "notes_on_the_results": {"notes": ["Both edges belong to the majority spin.", "The remaining notes are on the crystal's structure and ground state.", "The crystal lies 42 meV per atom above another structure of this formula, one from the Materials Project in space group P2_1/c.", "The gap depends on the magnetic order: on the k-points of the final runs in r²SCAN+U, an order with opposed spins at +3.0 meV per Mn has a gap about 0.4 eV wider than the given order's."]}, "run_times": {"this_property": ["HSE06 single point with band energies (34 atoms, 18 k-points, bands at 4 k-points, spin-polarised): 48 s on 16 vCPUs (AMD EPYC)."]}}